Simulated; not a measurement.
{"formula": "Ba9Sr4Ca2", "space_group": "P-3m1", "property": "Bader charges", "method": {"name": "r²SCAN, with Bader's analysis of the density", "program": "our DFT code", "known_error": "In our tests on over 100 crystals, our DFT code's and VASP's mean charges of an element differed by 0.01 e in the median, and by about 0.3 e at most, in perchlorates, where our DFT code's match a calculation with all the electrons."}, "notes": ["Sites are numbered by element in the order of the structure's list, and are given only where an element's atoms differ by 0.05 e or more.", "A Bader charge is not an oxidation state: in a salt it's usually smaller, and in an alloy it also counts how the atoms share the space.", "Our own script averages the atoms' charges, and gives any maximum of the density on a bond between two like atoms of a non-metal or metalloid to those atoms.", "Electrons between the atoms, as in an electride, count as an atom's unless the density has a maximum there."], "caution": "The crystal's structure or ground state is in some doubt; see the notes after the results.", "values": {"mean_charges_e": {"Ba": 0.27, "Sr": -0.07, "Ca": -1.07}, "charges_of_unlike_sites_e": {"Ba1": 0.21, "Ba2": 0.45, "Ba3": 0.17, "Ba4": 0.28, "Ba5": 0.21, "Sr1": 0.2, "Sr2": -0.35}, "mean_basin_volumes_Å3": {"Ba": 57.0, "Sr": 60.6, "Ca": 78.4}}, "structure": {"cell": {"a": 6.995, "c": 21.528}, "sites": [["Ba", "1a", 0, 0, 0], ["Ba", "2c", 0, 0, 0.2033], ["Ba", "2c", 0, 0, 0.3974], ["Ba", "2d", "1/3", "2/3", 0.0712], ["Ba", "2d", "1/3", "2/3", 0.4636], ["Sr", "2d", "1/3", "2/3", 0.6725], ["Sr", "2d", "1/3", "2/3", 0.8657], ["Ca", "2d", "1/3", "2/3", 0.2687]], "relaxed_in": "r²SCAN", "starting_structure": "a calculated one from the Alexandria database"}, "ground_state": {"method": "r²SCAN", "program": "our DFT code", "energy_above_hull_meV_per_atom": 17, "magnetic_order": "ferromagnetic", "kind_of_order_is_decided_in_this_method": false}, "notes_on_the_results": {"notes": ["The remaining notes are on the crystal's structure and ground state.", "The magnetic order is undecided, since a rougher run with opposed spins, which are slight within the atomic spheres, ended near or below parallel spins and wasn't followed up. DFT often gives a metal weak moments that the real one lacks, so this one's may not be real.", "A distortion to a lower symmetry strains the crystal by up to 0.5% and shifts atoms by up to 0.02 Å, which is averaged out in the structure that is given."]}, "run_times": {"this_property": ["Our DFT code, r²SCAN single point with Bader charges (30 atoms, 72 k-points, spin-polarised): 56 min on 32 vCPUs (Intel Xeon)."]}}